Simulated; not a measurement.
{"formula": "Ba6O5Se", "space_group": "C2/m", "property": "orbital make-up of the electronic states", "method": {"name": "r²SCAN, with Löwdin's projections of the states", "program": "our DFT code", "known_error": "In our tests on 61 crystals, our DFT code and VASP agreed within 0.05 eV on a centre and 1 point on a share nine times in ten, but another choice of orbitals often changes a share by 10 to 60% of itself, and typically moves a centre by 0.1 eV, or by 0.3 for an early metal's d and 0.7 for a metal's p."}, "notes": ["Our DFT code projects the states on free atoms' orbitals, made orthogonal by Löwdin's method, and our own script averages over energy, so counts and shares are approximate.", "A shell's centre is the mean energy of the middle 80% of its filled states, over all its element's atoms, and its marks are the means around their 10% and 90% points. Its count includes its share of the bonds, so a formally empty shell has one too.", "What a shell has below the lowest energy that is counted, as in the 2s bands of N, O and F, is left out, so its count can be short.", "Energies are from the valence-band top, and states are counted down to −12 eV, or −17 for Ba 5p. A shell may have gaps between its marks, so its centre is a mean and needn't be a level. Weight in a distant band can pull a mark far out, and the centre too.", "The shares of the highest filled and the lowest empty state are means over any states that are degenerate with them. Those within 0.3 eV can differ, since a flatter band nearby can outweigh that state.", "The rest of the states lies in shells that aren't named, such as most elements' outer s, or in no orbital, as between the atoms. Most metals' empty p shells aren't projected on, so their neighbours' counts and shares take in part of that weight.", "The empty d shell of Ba is projected on for the shares, and not for the counts.", "The d shell of Ba is wide enough to take in part of the neighbours' states, so its weight in the filled states can be too high.", "These states are calculated without spin–orbit coupling, which would split Ba 5p and Se 4p.", "The remaining notes are on the crystal's structure and ground state.", "The gap in r²SCAN is typically 20 to 30% too narrow, by our tests."], "values": {"filled_shells": {"Ba 5p": {"electrons_per_atom": 6.0, "centre_eV": -11.31, "lower_mark_eV": -12.0, "upper_mark_eV": -10.8}, "O 2p": {"electrons_per_atom": 5.4, "centre_eV": -0.92, "lower_mark_eV": -1.5, "upper_mark_eV": -0.3}, "Se 4p": {"electrons_per_atom": 5.5, "centre_eV": -0.79, "lower_mark_eV": -2.0, "upper_mark_eV": -0.2}}, "shares_within_0.3_eV_of_the_valence_band_top_percent": {"O 2p": 52, "Se 4p": 35, "Ba 5d": 6, "the rest": 7}, "shares_within_0.3_eV_of_the_conduction_band_bottom_percent": {"Ba 5d": 96, "O 2p": 1, "the rest": 2}, "shares_of_the_highest_filled_state_percent": {"O 2p": 49, "Se 4p": 41, "Ba 5d": 3, "the rest": 7}, "shares_of_the_lowest_empty_state_percent": {"Ba 5d": 98, "the rest": 2}}, "structure": {"cell": {"a": 7.066, "b": 12.195, "c": 7.042, "beta": 109.87}, "sites": [["Ba", "4i", 0.2431, 0, 0.792], ["Ba", "8j", 0.2172, 0.1843, 0.2508], ["O", "2a", 0, 0, 0], ["O", "4g", 0, 0.3364, 0], ["O", "4h", 0, 0.1754, 0.5], ["Se", "2d", 0, 0.5, 0.5]], "relaxed_in": "r²SCAN", "starting_structure": "a calculated one from the Alexandria database"}, "ground_state": {"method": "r²SCAN", "program": "our DFT code", "energy_above_hull_meV_per_atom": 96, "magnetic_order": "none"}, "notes_on_the_results": {"notes": ["The highest energy at which Ba 5p holds most of the states is −10.93 eV, and the next band begins 1.00 eV above that."]}, "run_times": {"this_property": ["Our DFT code, r²SCAN single point with density of states, 2 runs (12 atoms, 100 k-points, 900-point k-mesh for the density of states): 33 to 34 s each on 16 vCPUs (AMD EPYC).", "Of these, the runs added for the analysis of the shells (methods run: r²SCAN) used 9.1 vCPU-minutes.", "Of these, the runs added for the analysis of the band edges (methods run: r²SCAN) used 8.8 vCPU-minutes.", "A calculation may also rest on runs that weren't added for it."]}}